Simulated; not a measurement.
{"formula": "NbNi5Zn2", "space_group": "I4/mmm", "property": "orbital make-up of the electronic states", "method": {"name": "r²SCAN, with Löwdin's projections of the states", "program": "our DFT code", "known_error": "In our tests on 61 crystals, our DFT code and VASP agreed within 0.05 eV on a centre and 1 point on a share nine times in ten, but another choice of orbitals often changes a share by 10 to 60% of itself, and typically moves a centre by 0.1 eV, or by 0.3 for an early metal's d and 0.7 for a metal's p."}, "notes": ["Our DFT code projects the states on free atoms' orbitals, made orthogonal by Löwdin's method, and our own script averages over energy, so counts and shares are approximate.", "A shell's centre is the mean energy of the middle 80% of its filled states, over all its element's atoms, and its marks are the means around their 10% and 90% points. Its count includes its share of the bonds, so a formally empty shell has one too.", "In our tests against measurement (in arXiv:1505.05245 and arXiv:2007.11150), r²SCAN put the d states of Zn and Cd 1.6 to 3.2 eV too high.", "Energies are from the Fermi level, and states are counted down to −12 eV, or −17 for Nb 4d and Zn 3d. A shell may have gaps between its marks, so its centre is a mean and needn't be a level. Weight in a distant band can pull a mark far out, and the centre too.", "Densities of states are of both spins, and are converged to about 5%, except beside narrow peaks and in dips. Those at the Fermi level are averaged over about 0.1 eV, so beside a steep edge they take in its tail.", "The rest of the states lies in shells that aren't named, such as most elements' outer s, or in no orbital, as between the atoms. Most metals' empty p shells aren't projected on, so their neighbours' counts and shares take in part of that weight."], "values": {"filled_shells": {"Nb 4d": {"electrons_per_atom": 4.4, "centre_eV": -3.34, "lower_mark_eV": -5.0, "upper_mark_eV": -1.0}, "Ni 3d": {"electrons_per_atom": 8.9, "centre_eV": -2.0, "lower_mark_eV": -3.7, "upper_mark_eV": -0.8}, "Zn 3d": {"electrons_per_atom": 10.0, "centre_eV": -7.43, "lower_mark_eV": -7.9, "upper_mark_eV": -6.7}}, "states_at_the_fermi_level_per_eV_per_atom": 0.34, "mean_states_per_eV_per_atom_in_ranges_from_the_fermi_level": {"−1.5 to 0 eV": 1.4, "−0.3 to 0 eV": 0.57, "0 to 0.3 eV": 0.26, "0 to 1.5 eV": 0.54}, "shares_at_the_fermi_level_percent": {"Ni 3d": 53, "Nb 4d": 19, "Zn 3d": 1, "the rest": 27}, "states_at_the_fermi_level_per_eV_per_atom_of_its_element": {"Nb 4d": 0.52, "Ni 3d": 0.29, "Zn 3d": 0.008}}, "structure": {"cell": {"a": 3.67, "c": 14.041}, "sites": [["Nb", "2a", 0, 0, 0], ["Ni", "2b", 0, 0, 0.5], ["Ni", "8g", 0, 0.5, 0.1262], ["Zn", "4e", 0, 0, 0.2527]], "relaxed_in": "r²SCAN", "starting_structure": "a calculated one from the Alexandria database"}, "ground_state": {"method": "r²SCAN", "program": "our DFT code", "energy_above_hull_meV_per_atom": 0, "magnetic_order": "none"}, "notes_on_the_results": {"notes": ["Within 1.5 eV of the Fermi level the density of states, per eV and atom and averaged over about 0.1 eV, is highest (2.49) at −1.25 eV. It stays above half of that from −2.28 to −0.83 eV, which reaches beyond those 1.5 eV. Within 1.5 eV of the Fermi level it is lowest (0.14) at +0.40 eV."]}, "run_times": {"this_property": ["Our DFT code, r²SCAN single point with density of states (8 atoms, 10×10×10 k-mesh, 19×19×19 k-mesh for the density of states): 22 s on 16 vCPUs (AMD EPYC)."]}}